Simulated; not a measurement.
{"formula": "Fr2AgAsBr6", "space_group": "Fm-3m", "property": "relaxed structure and formation energy", "method": {"name": "r²SCAN+rVV10", "program": "dft", "known_error": "On compounds with a large volume per atom in our tests, it missed measured formation enthalpies by 0.06 eV per atom and volumes by 1.7% on average."}, "notes": ["A learned potential took the relaxation's first steps, and DFT finished it. No distortion of lower symmetry was looked for, except any that an order of spins or orbitals brings, so the crystal may be unstable against one.", "The values with spin–orbit coupling rest on a further run, with no atom moved. All the others leave it out.", "The hull is built from a list of measured and predicted phases of these elements, in the same method. Most of those were relaxed by a learned potential and then loosely by DFT, which in a few left the potential's cell as it was.", "Our list of phases has no other structure of this formula, so none was compared.", "Nearly all the compounds of Fr from which the hull is built are copies of like elements' compounds, so a missing competing phase is likelier than usual.", "Francium has no stable isotope, so this crystal is radioactive.", "r²SCAN+rVV10 puts Cu's and Ag's filled d levels too high, so such a compound's gap is typically 1 to 2 eV too narrow, and can close."], "structure": {"cell": {"a": 10.913}, "sites": [["Fr", "8c", 0.25, 0.25, 0.25], ["Ag", "4a", 0, 0, 0], ["As", "4b", 0.5, 0.5, 0.5], ["Br", "24e", 0.2562, 0, 0]], "relaxed_in": "r²SCAN+rVV10", "before_relaxation": {"source": "a guess, made by putting other elements into another crystal's structure, with its cell estimated from like compounds, by learned potentials and a fit to DFT's volumes", "space_group": "Fm-3m", "cell": {"a": 11.066}, "sites": [["Fr", "8c", 0.25, 0.25, 0.25], ["Ag", "4a", 0, 0, 0], ["As", "4b", 0.5, 0.5, 0.5], ["Br", "24e", 0.257, 0, 0]]}}, "values": {"formation_energy_eV_per_atom": -1.141, "energy_above_hull_meV_per_atom": 0, "band_gap_eV": 0.94, "gap_is_direct": false, "least_direct_gap_eV": 2.1, "density_g_per_cm3": 5.66, "volume_Å3_per_atom": 32.49, "magnetic_order": "none", "formation_energy_with_spin_orbit_eV_per_atom": -1.138, "band_gap_with_spin_orbit_eV": 0.92, "least_direct_gap_with_spin_orbit_eV": 2.07, "dimensions_of_bonding": 3, "is_polar": false, "nearest_neighbours_Å": {"As–Br": 2.66, "Ag–Br": 2.8, "Fr–Br": 3.86}, "neighbours": {"Fr": "12 Br at 3.86 Å [FrBr₁₂ cuboctahedron]", "Ag": "6 Br at 2.80 Å [AgBr₆ octahedron]", "As": "6 Br at 2.66 Å [AsBr₆ octahedron]", "Br": "1 As at 2.66 Å, 1 Ag at 2.80 Å (As–Br–Ag 180°) and 4 Fr at 3.86 Å"}, "lowest_mixture_of_other_formulas": [{"formula": "Fr3As2Br9", "space_group": "P-3m1", "share_of_atoms": 0.7, "formation_energy_eV_per_atom": -1.217, "structure_is_by_analogy": true}, {"formula": "FrAgBr2", "space_group": "Cmcm", "share_of_atoms": 0.2, "formation_energy_eV_per_atom": -1.225, "structure_is_by_analogy": true}, {"formula": "AgBr", "space_group": "Fm-3m", "share_of_atoms": 0.1, "formation_energy_eV_per_atom": -0.436, "structure_is_from": "the Materials Project"}], "energy_above_that_mixture_meV_per_atom": -1}, "notes_on_the_results": {"notes": ["Through its 6 Br, Ag shares corners with 6 As. Through its 6 Br, As shares corners with 6 Ag. That count leaves out Fr.", "The formation energy is relative to bcc Fr (a calculated form, as the solid has never been made), fcc Ag, grey As and solid Br₂.", "The relaxed crystal is itself among the listed phases, one built by analogy with a form of Cs₂AgAsBr₆.", "No moments survive from a start with parallel spins.", "The band gap is indirect, from X to L. The least direct gap lies at a point near k = (0.71, 0.49, 0.3). Here k is in the reciprocal axes of the conventional cell."]}, "run_times": {"relaxation_and_ground_state": ["The learned potential PET-MAD, first guess at the structure, which DFT may not use (10 atoms): 13 s on 4 vCPUs (Intel Xeon).", "r²SCAN+rVV10 single point, 3 runs (10 atoms): from 16 s (5×5×5 k-mesh) to 61 s (3×3×3 k-mesh, spin-polarised) on 4 vCPUs (Intel Xeon), summing to 1.7 min.", "r²SCAN+rVV10 relaxation (10 atoms, 3×3×3 k-mesh, 4 steps): 81 s on 4 vCPUs (Intel Xeon).", "r²SCAN+rVV10 single point with band energies, 4 runs (10 atoms, 3×3×3 k-mesh): from 17 s (bands at 15 k-points) to 37 s (bands at 22 k-points) on 4 vCPUs (Intel Xeon), summing to 2.0 min.", "r²SCAN+rVV10+SOC single point with band energies (10 atoms, 3×3×3 k-mesh, bands at 8 k-points): 39 s on 16 vCPUs (Intel Xeon).", "Together these used 31 vCPU-minutes."]}}